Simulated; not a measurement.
{"formula": "FeV2O4", "space_group": "Fd-3m", "property": "the elastic constants, and the bulk, shear and Young's moduli", "method": {"name": "small strains, starting from the crystal as relaxed in vdW-DF2", "program": "VASP 6.6.1", "run_in": "vdW-DF2", "as_run": ["VASP strained the relaxed crystal, in vdW-DF2."], "in_general": "The cell is strained slightly along each independent direction, its atoms are relaxed, and the elastic constants are read from the stresses, in the ground state's own method and magnetic order. The moduli are Hill's means for a dense polycrystal at 0 K. They say how a perfect crystal gives at first, and nothing of when it yields or breaks. Our DFT code, VASP or ABINIT gives the forces and stresses, and our own scripts fit the constants to them. Outside our DFT code they also relax the atoms, and they correct VASP's stress for its cutoff.", "caveats": ["The ground state's runs didn't search the filling of the open d or f shell, so a state of lower energy, perhaps with a gap, may have been missed."]}, "notes": ["VASP strained the relaxed crystal, in vdW-DF2."], "structure": {"origin_choice": 2, "cell": {"a": 8.573}, "sites": [["Fe", "8a", 0.125, 0.125, 0.125], ["V", "16d", 0.5, 0.5, 0.5], ["O", "32e", 0.2594, 0.2594, 0.2594]], "relaxed_in": "vdW-DF2", "starting_structure": "a measured one from the Crystallography Open Database"}, "values": {"bulk_modulus_in_GPa": 166, "shear_modulus_in_GPa": 38, "Young's_modulus_in_GPa": 107}, "notes_on_the_results": {"notes": ["Elastic constants in GPa (atoms relaxed under strains of about 2%): C₁₁ = 198, C₁₂ = 150, C₄₄ = 52.0.", "A polycrystal, by Hill's mean: bulk modulus 166 GPa, shear modulus 38.3 GPa, Young's modulus 107 GPa, Poisson's ratio 0.39."]}, "run_times": {"this_calculation": ["The learned potential PET-OMat, finite-difference Hessian to precondition DFT's relaxation, 3 runs (14 atoms): 8 to 9 s each on 4 vCPUs (Intel Xeon), summing to 26 s.", "VASP, vdW-DF2 relaxation in a fixed cell for the elastic constants, 3 runs (14 atoms, 10×10×10 k-mesh, spin-polarised): from 13 min (3 steps) to 93 min (5 steps) on 16 vCPUs, summing to 3.3 h.", "Together these used 53 vCPU-hours."]}}